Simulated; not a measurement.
{"formula": "Ca2Pd3O8", "space_group": "C2/m", "property": "elastic stiffness", "method": {"name": "r²SCAN, from the stresses under strains of about 1% with the atoms relaxed, at 0 K", "program": "dft", "known_error": "In our tests of r²SCAN on semiconductors and insulators without moments, the bulk modulus was typically 6% from the measured one (167 crystals), and the shear modulus 4%, mostly too high (57)."}, "notes": ["The constants are the independent ones, in Voigt's notation, with x along a and y in the plane of a and b.", "The first three moduli are a polycrystal's, as Hill's means of Reuss's and Voigt's bounds, and they give the sound speeds and the Debye temperature. The hydrostatic bulk modulus is a single crystal's, in the limit of zero pressure. The minimum conductivity is Cahill's estimate of what vibrations alone would carry in the same solid fully disordered, at high temperature, and isn't the crystal's.", "An elastically stable crystal can still have unstable vibrations.", "The remaining notes are on the crystal's structure and ground state.", "In our tests on compounds of Rh, Ir, Pd, Pt or Au with oxygen or a halogen, the gap in r²SCAN was typically 30 to 50% narrower than HSE06's, which may itself be too wide."], "structure": {"cell": {"a": 11.07, "b": 6.129, "c": 5.191, "beta": 109.93}, "sites": [["Ca", "4i", 0.2791, 0, 0.8422], ["Pd", "2a", 0, 0, 0], ["Pd", "4h", 0, 0.2538, 0.5], ["O", "4i", 0.099, 0, 0.4069], ["O", "4i", 0.3964, 0, 0.5549], ["O", "8j", 0.1078, 0.2234, 0.8958]], "relaxed_in": "r²SCAN", "starting_structure": "a calculated one from the Open Quantum Materials Database"}, "values": {"bulk_modulus_GPa": 129, "shear_modulus_GPa": 46.9, "young_modulus_GPa": 125, "poisson_ratio": 0.34, "elastically_stable": true, "elastic_constants_GPa": {"C11": 182, "C12": 82.6, "C13": 93.3, "C22": 220, "C23": 104, "C33": 206, "C44": 55.8, "C55": 50.5, "C66": 28.1, "C15": -3.9, "C25": -6.3, "C35": -11.1, "C46": -2.8}, "density_g_per_cm3": 5.29, "hydrostatic_bulk_modulus_GPa": 127, "bulk_modulus_bounds_GPa": [127, 130], "shear_modulus_bounds_GPa": [45.0, 48.7], "universal_anisotropy_index": 0.43, "bulk_over_shear_modulus": 2.74, "young_moduli_along_x_y_z_GPa": [132, 158, 136], "linear_compressibilities_along_x_y_z_per_TPa": [3.35, 2.25, 2.25], "longitudinal_sound_speed_km_per_s": 6.01, "transverse_sound_speed_km_per_s": 2.98, "mean_sound_speed_km_per_s": 3.34, "debye_temperature_K": 426, "minimum_lattice_thermal_conductivity_W_per_m_K": 1.2}, "ground_state": {"method": "r²SCAN", "program": "dft", "energy_above_hull_meV_per_atom": 5, "magnetic_order": "none"}, "notes_on_the_results": {"notes": ["The remaining notes are on the crystal's structure and ground state.", "The crystal lies 5 meV per atom above another structure of this formula, one built by analogy with a form of Ca₂Pt₃O₈, in space group R-3m."]}, "run_times": {"this_property": ["r²SCAN relaxation in a fixed cell for the elastic constants, 9 runs (13 atoms, 135 k-points): from 9 s (2 steps) to 16 s (5 steps) on 16 vCPUs (AMD EPYC), summing to 1.9 min."]}}